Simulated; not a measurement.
{"series": "Mo adatoms on Rh(111), with a pseudomorphic cap beneath them", "what_changes": "the cap", "about": "These values are gathered from the members' own records, and the series may have further members that aren't given here. A pair of members is compared in the methods that have both. The methods disagree on it if two put it in opposite orders, each by more than any stated margin, and it's otherwise too close to tell if one is within that margin. Signs are counted likewise. A percentage is null where the mean size is within the margin. Agreement between methods doesn't show that they're right.", "quantities": [{"quantity": "barrier for hopping, in the easiest direction, in eV"}, {"quantity": "adsorption energy, in eV", "methods_and_checks": ["Plane-wave PAW in the DFT code. Sites and paths were searched on a learned potential that was corrected to each member's first method, and were converged in every semilocal one, while any hybrid's values are single points. An adsorption energy is from the clean slab and the free atom, and is negative where the atom binds. Against 26 measured adsorption energies of metal atoms, nearly all on metals, r²SCAN+rVV10's median error is 26% (0.53 eV; always guessing the measured median gives 15%), and it binds too strongly in 21. That misses our mark of 10%."], "members": [{"member": "none", "note": "Its own record lists a doubt.", "PBEsol": -5.668, "r²SCAN+rVV10": -4.524, "RPBE": -4.334}, {"member": "1 Co layer", "note": "Its own record lists a doubt, and the adatom is only metastable on the surface. A rearranged structure has an adsorption energy of -6.54 eV in PBEsol.", "PBEsol": -6.153, "r²SCAN+rVV10": -4.298, "RPBE": -4.311}, {"member": "2 Co layers", "note": "Its own record lists a doubt.", "PBEsol": -5.78, "r²SCAN+rVV10": -3.814, "RPBE": -3.938}, {"member": "1 Cu layer", "note": "Its own record lists a doubt, and the adatom is only metastable on the surface. A rearranged structure has an adsorption energy of -5.80 eV in PBEsol.", "PBEsol": -4.322, "r²SCAN+rVV10": -3.295, "RPBE": -2.754}, {"member": "2 Cu layers", "note": "Its own record lists a doubt, and the adatom is only metastable on the surface. A rearranged structure has an adsorption energy of -4.40 eV in PBEsol.", "PBEsol": -2.989, "r²SCAN+rVV10": -2.468, "RPBE": -1.976}, {"member": "1 Ru layer", "note": "Its own record lists a doubt.", "PBEsol": -6.499, "r²SCAN+rVV10": -5.468, "RPBE": -5.197}, {"member": "2 Ru layers", "note": "Its own record lists a doubt.", "PBEsol": -5.899, "r²SCAN+rVV10": -4.822, "RPBE": -4.611}, {"member": "1 Ir layer", "note": "Its own record lists a doubt.", "PBEsol": -5.894, "r²SCAN+rVV10": -4.952, "RPBE": -4.791}, {"member": "2 Ir layers", "note": "Its own record lists a doubt.", "PBEsol": -5.912, "r²SCAN+rVV10": -4.868, "RPBE": -4.72}], "agreement": {"margin": 0.02, "all methods": {"on_each_member's_sign": {"agree": 9, "disagree": 0}, "on_each_pair's_order": {"agree": 28, "disagree": 5, "too_close_to_tell": 3}}, "r²SCAN+rVV10 against PBEsol": {"on_each_member's_sign": {"agree": 9, "disagree": 0}, "on_each_pair's_order": {"agree": 28, "disagree": 5, "too_close_to_tell": 3}, "mean_difference": 1.18, "mean_absolute_difference_as_percent_of_the_mean_size": 21.6, "mean_absolute_difference_in_changes_between_members_as_percent_of_their_mean_size": 43.7}, "RPBE against PBEsol": {"on_each_member's_sign": {"agree": 9, "disagree": 0}, "on_each_pair's_order": {"agree": 28, "disagree": 5, "too_close_to_tell": 3}, "mean_difference": 1.39, "mean_absolute_difference_as_percent_of_the_mean_size": 25.4, "mean_absolute_difference_in_changes_between_members_as_percent_of_their_mean_size": 31.4}}}, {"quantity": "barrier for exchange with a surface atom, in eV", "methods_and_checks": ["Plane-wave PAW in the DFT code. Sites and paths were searched on a learned potential that was corrected to each member's first method, and were converged in every semilocal one, while any hybrid's values are single points. In an exchange the adatom takes a surface atom's place, and that atom becomes the adatom. On flat faces, mostly of metals, r²SCAN+rVV10's barriers have a median error of 26% against 87 measurements, which misses our mark of 20%. No strained, capped, alloyed or partly covered metal was among them."], "members": [{"member": "1 Co layer", "note": "Its own record lists a doubt, and the adatom is only metastable on the surface. A rearranged structure has an adsorption energy of -6.54 eV in PBEsol.", "PBEsol": 0.496, "r²SCAN+rVV10": 0.488, "RPBE": 0.497}, {"member": "2 Co layers", "note": "Its own record lists a doubt.", "PBEsol": 0.571, "r²SCAN+rVV10": 0.416, "RPBE": 0.49}, {"member": "2 Cu layers", "note": "Its own record lists a doubt, and the adatom is only metastable on the surface. A rearranged structure has an adsorption energy of -4.40 eV in PBEsol.", "PBEsol": 0.291}], "agreement": {"margin": 0.02, "all methods": {"on_each_member's_sign": {"agree": 2, "disagree": 0}, "on_each_pair's_order": {"agree": 0, "disagree": 1}}, "r²SCAN+rVV10 against PBEsol": {"on_each_member's_sign": {"agree": 2, "disagree": 0}, "on_each_pair's_order": {"agree": 0, "disagree": 1}, "mean_difference": -0.0815, "mean_absolute_difference_as_percent_of_the_mean_size": 15.3, "mean_absolute_difference_in_changes_between_members_as_percent_of_their_mean_size": 196.0}, "RPBE against PBEsol": {"on_each_member's_sign": {"agree": 2, "disagree": 0}, "on_each_pair's_order": {"agree": 0, "disagree": 0, "too_close_to_tell": 1}, "mean_difference": -0.04, "mean_absolute_difference_as_percent_of_the_mean_size": 7.7, "mean_absolute_difference_in_changes_between_members_as_percent_of_their_mean_size": 109.3}}}]}